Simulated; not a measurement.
{"material": "ZrPt₃ on AlAs(001)", "family": "metallic compounds on III–V and II–VI semiconductors", "design": {"semiconductor": "AlAs", "face": "(001)", "contact": "ZrPt3"}, "name": "ZrPt₃ on AlAs(001)", "semiconductor": "AlAs", "semiconductor_face": "(001)", "contact": "ZrPt3", "contact_structure": "relaxed from COD 1522858", "contact_space_group": "Pm-3m", "spin": "none, so any magnetic order is left out", "terminating_element": null, "segregated_element": null, "method": "Periodic cells of alternating semiconductor and contact, each with two interfaces and its own orientation of the contact, which takes the strain. The learned potential PET-MAD chose each cell's endings and arrangement. Our DFT code then relaxed all but the semiconductor's middle in r²SCAN (PAW, 480 eV). A barrier joins r²SCAN's Fermi level to the bulk's HSE06 band edges through the electrostatic potential in that middle, with spin–orbit coupling in the valence edge. It and the interface energy are means of the cell's two interfaces. The interface energy is against the bulk semiconductor and the strained contact, whose strain energy is the learned potential's, at the chemical potentials given, which are in the middle of any range that is left free, and against the pure element for any added atoms. That with no reservoir has each cell at the potentials that favour it least, of those that the two crystals allow. A relaxation has settled once its forces are under 0.12 eV/Å and the next step promises under 0.03 eV, or once they are under 0.35 eV/Å and two steps have gained under 0.03 eV.", "check_against_measurements": {"summary": "This method failed its comparison with measurements on such contacts. Against 47 published barriers of cleanly laid contacts on III–V crystals, nearly all pure metals and two on an antimony-covered face, it was 0.30 eV off (root mean square), and 0.19 eV too low on average. The difference between two contacts on one crystal was 0.22 eV off, which is worse than the 0.17 eV of predicting none, though the difference between two semiconductors under one metal did beat that. These compounds, the ordered alloys and interface energies are unchecked. So these values are this method's, and aren't known to be a real contact's.", "properties": {}}, "notes": ["arsenic's chemical potential is against its layers as r²SCAN relaxed them, which lie much further apart than in grey arsenic", "every interface is clean and at 0 K; the search lets the outer 3 to 4 Å of each crystal mix, which for a reactive metal can take up most or all of the contact, as that may be only 11 Å thick", "the search is short and can miss the lowest arrangement, and the barriers have no image lowering or band bending", "the k-mesh is shifted to leave out the zone's centre, so states at a band's very edge aren't sampled; a negative barrier means that the Fermi level lies in the band, and its size is rough", "VASP supplied the band edges' small steps from the k-mesh to the true extrema, and the spin–orbit shift"], "electron_barrier_eV": 0.95, "hole_barrier_eV": 1.04, "hse06_band_gap_eV": 1.99, "interface_energy_J_per_m2": 0.38, "interface_energy_with_no_reservoir_J_per_m2": 1.67, "values_are": "means over the cells", "cells_without_a_result": 0, "barrier_standard_error_eV": 0.39, "barrier_standard_error_is": "from these cells' scatter", "chemical_potentials_against_the_elements_eV": {"Al": -0.63, "As": -0.63, "Zr": -2.22, "Pt": -0.74}, "cells": [{"contact_face": "(100)", "contact_strains_percent": [-0.2, -0.2], "area_angstrom2": 64.4, "formula": "Al36As28Pt44Zr12", "electron_barrier_eV": 0.56, "hole_barrier_eV": 1.43, "interface_energy_J_per_m2": 0.21, "k_mesh": [4, 4, 1], "largest_force_eV_per_angstrom": 0.059, "relaxation_settled": true, "thickest_mixed_layer_angstrom": 0.0, "contact_atoms": 56, "contact_atoms_over_3.6_angstrom_from_the_semiconductors": 38, "structure_from_the_learned_potential": {"lattice_angstrom": [[8.028, 0.0, 0.0], [0.0, 8.028, 0.0], [-2.017, 2.013, 35.996]], "species": ["Zr", "Zr", "Zr", "Zr", "Pt", "Pt", "Pt", "Pt", "Pt", "Pt", "Pt", "Pt", "Pt", "Pt", "Pt", "Pt", "Al", "Al", "Al", "Al", "Al", "Al", "As", "As", "As", "As", "Al", "Al", "Al", "Al", "As", "As", "As", "As", "Al", "Al", "Al", "Al", "As", "As", "As", "As", "Al", "Al", "Al", "Al", "As", "As", "As", "As", "Al", "Al", "Al", "Al", "As", "As", "As", "As", "Al", "Al", "Al", "Al", "As", "As", "As", "As", "Al", "Al", "Al", "Al", "As", "As", "As", "As", "Al", "Al", "Al", "Al", "Al", "Al", "Pt", "Pt", "Pt", "Pt", "Pt", "Pt", "Pt", "Pt", "Pt", "Pt", "Zr", "Zr", "Pt", "Pt", "Zr", "Zr", "Pt", "Pt", "Pt", "Pt", "Pt", "Pt", "Pt", "Pt", "Pt", "Pt", "Pt", "Pt", "Zr", "Zr", "Zr", "Zr", "Pt", "Pt", "Pt", "Pt", "Pt", "Pt", "Pt", "Pt"], "cartesian_positions_angstrom": [[8.032, 4.015, -13.938], [8.032, 8.029, -13.941], [4.017, 8.029, -13.925], [4.017, 4.015, -13.928], [2.035, 6.021, -13.998], [2.035, 2.007, -13.998], [5.998, 2.007, -13.998], [5.998, 6.021, -13.998], [1.985, 8.027, -11.987], [1.986, 4.013, -11.987], [6.047, 4.014, -11.989], [6.048, 8.028, -11.989], [8.028, 6.02, -11.908], [8.028, 2.006, -11.908], [4.018, 6.02, -11.668], [4.018, 2.006, -11.668], [4.016, 4.015, -10.287], [4.017, 8.028, -10.288], [1.841, 2.008, -10.276], [1.841, 6.022, -10.275], [6.192, 6.021, -10.274], [6.192, 2.007, -10.274], [6.019, 4.01, -8.582], [6.019, 8.023, -8.582], [2.006, 8.027, -8.583], [2.005, 4.012, -8.583], [8.027, 0.004, -7.117], [8.026, 4.017, -7.117], [4.013, 8.026, -7.082], [4.012, 4.013, -7.082], [4.013, 6.019, -5.688], [4.014, 2.006, -5.688], [8.028, 6.024, -5.712], [8.028, 2.01, -5.713], [6.021, 2.007, -4.257], [6.021, 6.021, -4.257], [2.007, 2.007, -4.257], [2.007, 6.021, -4.257], [6.021, 4.014, -2.838], [6.021, 0.0, -2.838], [2.007, 4.014, -2.838], [2.007, 0.0, -2.838], [0.0, 0.0, -1.419], [0.0, 4.014, -1.419], [4.014, 0.0, -1.419], [4.014, 4.014, -1.419], [0.0, 2.007, 0.0], [0.0, 6.021, 0.0], [4.014, 2.007, 0.0], [4.014, 6.021, 0.0], [2.007, 6.021, 1.419], [2.007, 2.007, 1.419], [6.021, 6.021, 1.419], [6.021, 2.007, 1.419], [2.007, 0.0, 2.838], [2.007, 4.014, 2.838], [6.021, 0.0, 2.838], [6.021, 4.014, 2.838], [4.014, 4.014, 4.257], [4.014, 0.0, 4.257], [8.028, 4.014, 4.257], [8.028, 0.0, 4.257], [4.036, 6.02, 5.7], [3.994, 2.007, 5.701], [8.007, 6.02, 5.701], [8.05, 2.007, 5.7], [6.022, 2.007, 7.059], [2.009, 6.021, 7.059], [6.02, 6.023, 7.147], [2.007, 2.009, 7.147], [2.007, 4.058, 8.571], [6.021, 0.045, 8.571], [2.007, 7.983, 8.571], [6.021, 3.969, 8.571], [4.013, 0.007, 10.251], [8.027, 4.021, 10.252], [8.024, 0.009, 10.252], [4.01, 4.022, 10.252], [2.002, 6.028, 10.384], [6.016, 2.015, 10.384], [4.013, 6.03, 11.772], [-0.0, 2.016, 11.772], [4.004, 2.015, 11.772], [8.017, 6.028, 11.772], [2.002, 0.078, 11.979], [6.015, 4.092, 11.98], [6.015, 7.964, 11.98], [2.002, 3.95, 11.98], [4.008, 4.022, 13.986], [8.022, 0.008, 13.986], [6.015, 2.013, 13.864], [2.001, 6.027, 13.864], [4.007, 0.008, 13.986], [8.021, 4.022, 13.986], [2.001, 2.014, 13.987], [6.015, 6.028, 13.987], [3.999, 6.029, 15.972], [4.018, 2.015, 15.972], [8.031, 6.029, 15.972], [8.012, 2.015, 15.972], [2.003, -0.003, 15.976], [2.003, 4.029, 15.976], [6.016, 0.016, 15.978], [6.016, 4.011, 15.978], [4.009, 0.008, 17.991], [4.009, 4.021, 17.992], [8.021, 0.008, 17.992], [8.021, 4.021, 17.992], [2.001, 6.028, 18.002], [2.001, 2.014, 17.982], [6.014, 6.028, 17.984], [6.014, 2.014, 18.005], [4.007, 6.029, 20.005], [4.004, 2.015, 20.005], [8.022, 6.029, 20.006], [8.025, 2.015, 20.006], [2.002, 0.008, 20.01], [2.002, 4.019, 20.01], [6.016, 0.005, 20.014], [6.016, 4.022, 20.014]]}, "structure_relaxed_in_r2scan": {"lattice_angstrom": [[8.028, 0.0, 0.0], [0.0, 8.028, 0.0], [-2.013, 2.015, 36.036]], "species": ["Zr", "Zr", "Zr", "Zr", "Pt", "Pt", "Pt", "Pt", "Pt", "Pt", "Pt", "Pt", "Pt", "Pt", "Pt", "Pt", "Al", "Al", "Al", "Al", "Al", "Al", "As", "As", "As", "As", "Al", "Al", "Al", "Al", "As", "As", "As", "As", "Al", "Al", "Al", "Al", "As", "As", "As", "As", "Al", "Al", "Al", "Al", "As", "As", "As", "As", "Al", "Al", "Al", "Al", "As", "As", "As", "As", "Al", "Al", "Al", "Al", "As", "As", "As", "As", "Al", "Al", "Al", "Al", "As", "As", "As", "As", "Al", "Al", "Al", "Al", "Al", "Al", "Pt", "Pt", "Pt", "Pt", "Pt", "Pt", "Pt", "Pt", "Pt", "Pt", "Zr", "Zr", "Pt", "Pt", "Zr", "Zr", "Pt", "Pt", "Pt", "Pt", "Pt", "Pt", "Pt", "Pt", "Pt", "Pt", "Pt", "Pt", "Zr", "Zr", "Zr", "Zr", "Pt", "Pt", "Pt", "Pt", "Pt", "Pt", "Pt", "Pt"], "cartesian_positions_angstrom": [[8.029, 4.012, -13.943], [8.029, 8.026, -13.946], [4.016, 8.026, -13.94], [4.016, 4.013, -13.943], [2.021, 6.02, -14.034], [2.021, 2.006, -14.034], [6.01, 2.006, -14.034], [6.01, 6.02, -14.034], [1.984, 8.026, -12.038], [1.985, 4.013, -12.038], [6.047, 4.013, -12.037], [6.047, 8.026, -12.037], [8.03, 6.02, -11.92], [8.03, 2.006, -11.92], [4.016, 6.019, -11.686], [4.016, 2.006, -11.686], [4.016, 4.012, -10.296], [4.016, 8.026, -10.296], [1.846, 2.005, -10.28], [1.846, 6.019, -10.28], [6.186, 6.019, -10.28], [6.186, 2.005, -10.28], [6.006, 4.012, -8.558], [6.006, 8.025, -8.558], [2.024, 8.026, -8.558], [2.024, 4.012, -8.558], [8.029, -0.0, -7.119], [8.029, 4.014, -7.119], [4.014, 8.027, -7.06], [4.014, 4.013, -7.059], [4.014, 6.02, -5.655], [4.014, 2.006, -5.655], [8.028, 6.02, -5.698], [8.028, 2.007, -5.698], [6.021, 2.007, -4.257], [6.021, 6.021, -4.257], [2.007, 2.007, -4.257], [2.007, 6.021, -4.257], [6.021, 4.014, -2.838], [6.021, 0.0, -2.838], [2.007, 4.014, -2.838], [2.007, 0.0, -2.838], [0.0, 0.0, -1.419], [0.0, 4.014, -1.419], [4.014, 0.0, -1.419], [4.014, 4.014, -1.419], [0.0, 2.007, 0.0], [0.0, 6.021, 0.0], [4.014, 2.007, 0.0], [4.014, 6.021, 0.0], [2.007, 6.021, 1.419], [2.007, 2.007, 1.419], [6.021, 6.021, 1.419], [6.021, 2.007, 1.419], [2.007, 0.0, 2.838], [2.007, 4.014, 2.838], [6.021, 0.0, 2.838], [6.021, 4.014, 2.838], [4.014, 4.014, 4.257], [4.014, 0.0, 4.257], [8.028, 4.014, 4.257], [8.028, 0.0, 4.257], [4.039, 6.021, 5.678], [3.988, 2.007, 5.678], [8.002, 6.021, 5.679], [8.053, 2.007, 5.678], [6.021, 2.008, 7.046], [2.007, 6.022, 7.046], [6.021, 6.024, 7.138], [2.007, 2.01, 7.138], [2.006, 4.058, 8.552], [6.02, 0.044, 8.551], [2.006, 7.988, 8.55], [6.02, 3.974, 8.55], [4.011, 0.006, 10.246], [8.025, 4.02, 10.246], [8.025, 0.006, 10.245], [4.011, 4.02, 10.245], [2.004, 6.028, 10.374], [6.017, 2.014, 10.374], [4.017, 6.027, 11.771], [0.004, 2.013, 11.771], [4.003, 2.014, 11.771], [8.017, 6.027, 11.771], [2.003, 0.061, 12.014], [6.017, 4.075, 12.014], [6.017, 7.98, 12.013], [2.003, 3.966, 12.014], [4.01, 4.021, 13.983], [8.024, 0.007, 13.983], [6.017, 2.014, 13.876], [2.003, 6.027, 13.876], [4.01, 0.007, 13.983], [8.023, 4.021, 13.983], [2.003, 2.014, 13.965], [6.016, 6.028, 13.965], [3.999, 6.027, 15.972], [4.02, 2.014, 15.972], [8.033, 6.027, 15.972], [8.012, 2.014, 15.972], [2.002, -0.003, 15.983], [2.002, 4.031, 15.983], [6.016, 0.017, 15.983], [6.016, 4.011, 15.983], [4.008, 0.007, 17.993], [4.008, 4.021, 17.993], [8.024, 0.007, 17.993], [8.024, 4.021, 17.993], [2.002, 6.028, 18.012], [2.002, 2.014, 17.994], [6.016, 6.028, 17.997], [6.016, 2.014, 18.015], [4.005, 6.027, 20.007], [4.002, 2.014, 20.006], [8.027, 6.027, 20.007], [8.03, 2.014, 20.006], [2.002, 0.008, 20.021], [2.002, 4.019, 20.021], [6.016, 0.006, 20.01], [6.016, 4.022, 20.01]]}}, {"contact_face": "(100)", "contact_strains_percent": [-0.2, -0.2], "area_angstrom2": 80.6, "formula": "Al43As35Pt55Zr15", "electron_barrier_eV": 1.34, "hole_barrier_eV": 0.65, "interface_energy_J_per_m2": 0.54, "k_mesh": [4, 4, 1], "largest_force_eV_per_angstrom": 0.078, "relaxation_settled": true, "thickest_mixed_layer_angstrom": 0.0, "contact_atoms": 70, "contact_atoms_over_3.6_angstrom_from_the_semiconductors": 47, "structure_from_the_learned_potential": {"lattice_angstrom": [[4.014, 8.028, 0.0], [-8.028, 4.014, 0.0], [-0.821, 1.937, 36.05]], "species": ["Pt", "Zr", "Zr", "Zr", "Pt", "Pt", "Zr", "Pt", "Pt", "Zr", "Pt", "Pt", "Pt", "Pt", "Pt", "Pt", "Pt", "Pt", "Pt", "Pt", "Al", "Al", "Al", "Al", "Al", "Al", "As", "As", "As", "As", "As", "Al", "Al", "Al", "Al", "Al", "As", "As", "As", "As", "As", "Al", "Al", "Al", "Al", "Al", "As", "As", "As", "As", "As", "Al", "Al", "Al", "Al", "Al", "As", "As", "As", "As", "As", "Al", "Al", "Al", "Al", "Al", "As", "As", "As", "As", "As", "Al", "Al", "Al", "Al", "Al", "As", "As", "As", "As", "As", "Al", "Al", "Al", "Al", "Al", "As", "As", "As", "As", "As", "Al", "Al", "Al", "Al", "Al", "Al", "Al", "Pt", "Pt", "Pt", "Pt", "Pt", "Pt", "Pt", "Pt", "Pt", "Pt", "Pt", "Pt", "Zr", "Zr", "Pt", "Pt", "Pt", "Zr", "Zr", "Zr", "Pt", "Pt", "Pt", "Pt", "Pt", "Pt", "Pt", "Pt", "Pt", "Pt", "Pt", "Pt", "Pt", "Pt", "Pt", "Zr", "Zr", "Zr", "Zr", "Zr", "Pt", "Pt", "Pt", "Pt", "Pt", "Pt", "Pt", "Pt", "Pt", "Pt"], "cartesian_positions_angstrom": [[-4.081, 3.642, -14.018], [-0.485, 8.854, -13.866], [-6.887, 4.061, -13.851], [-1.258, 3.254, -13.84], [-0.85, 6.031, -13.957], [-3.304, 9.289, -13.95], [-3.686, 6.465, -13.846], [-6.495, 6.886, -13.923], [2.344, 8.431, -13.897], [1.921, 5.638, -13.723], [-1.639, 10.475, -11.943], [-2.097, 7.635, -11.945], [-2.507, 4.853, -11.935], [-2.938, 2.052, -11.943], [-5.22, 5.251, -11.923], [-0.035, 1.676, -11.873], [-4.478, 10.859, -11.736], [-4.884, 8.04, -11.728], [0.66, 7.222, -11.741], [0.334, 4.45, -11.688], [2.323, 8.672, -10.441], [-3.067, 9.307, -10.353], [-4.041, 3.586, -10.306], [-6.429, 6.505, -10.188], [-1.206, 6.031, -10.173], [1.934, 5.8, -10.032], [-5.984, 4.193, -8.751], [-2.023, 4.027, -8.698], [-2.009, 7.944, -8.584], [1.951, 4.008, -8.344], [2.034, 7.759, -8.31], [-4.015, 4.149, -7.2], [-7.896, 3.94, -7.122], [-0.045, 8.116, -7.078], [-3.971, 7.938, -7.076], [-0.131, 3.988, -7.072], [-0.001, 10.142, -5.72], [-4.014, 6.006, -5.625], [-3.97, 9.982, -5.686], [0.002, 1.958, -5.695], [-0.044, 6.044, -5.69], [2.007, 6.021, -4.257], [-2.007, 2.007, -4.257], [-2.007, 6.021, -4.257], [-2.007, 10.034, -4.257], [-6.021, 6.021, -4.257], [2.007, 8.028, -2.838], [-2.007, 4.014, -2.838], [-2.007, 8.028, -2.838], [-6.021, 4.014, -2.838], [2.007, 4.014, -2.838], [-4.014, 8.028, -1.419], [4.014, 8.028, -1.419], [0.0, 4.014, -1.419], [0.0, 8.028, -1.419], [-4.014, 4.014, -1.419], [-4.014, 10.034, 0.0], [0.0, 2.007, 0.0], [0.0, 6.021, 0.0], [-4.014, 2.007, 0.0], [-4.014, 6.021, 0.0], [-2.007, 6.021, 1.419], [-2.007, 10.034, 1.419], [-6.021, 6.021, 1.419], [2.007, 6.021, 1.419], [-2.007, 2.007, 1.419], [-2.007, 8.028, 2.838], [-6.021, 4.014, 2.838], [2.007, 4.014, 2.838], [2.007, 8.028, 2.838], [-2.007, 4.014, 2.838], [0.0, 4.014, 4.257], [0.0, 8.028, 4.257], [-4.014, 4.014, 4.257], [-4.014, 8.028, 4.257], [0.0, 0.0, 4.257], [-0.07, 6.013, 5.693], [-3.946, 2.016, 5.723], [-4.072, 5.993, 5.703], [-3.941, 10.058, 5.658], [0.011, 2.005, 5.633], [2.021, 6.024, 6.969], [-6.101, 6.008, 7.133], [-1.898, 2.051, 7.136], [-1.925, 10.119, 7.146], [-2.1, 5.964, 7.164], [-2.334, 8.068, 8.383], [2.225, 7.961, 8.41], [1.947, 4.086, 8.434], [-1.79, 3.975, 8.662], [-6.049, 4.087, 8.674], [-4.372, 8.313, 10.18], [-3.991, 11.49, 10.279], [0.389, 4.517, 10.278], [1.097, 7.647, 10.473], [-4.914, 5.305, 10.539], [-2.525, 2.625, 10.566], [-1.644, 7.993, 10.613], [2.346, 5.94, 11.782], [-0.45, 6.294, 11.909], [-2.947, 9.659, 11.915], [-3.34, 6.736, 11.924], [-6.126, 7.162, 11.934], [-0.07, 9.268, 11.979], [-1.268, 0.808, 11.995], [-6.554, 4.397, 12.164], [-0.868, 3.539, 12.176], [-3.72, 3.982, 12.214], [-1.692, 7.985, 14.024], [0.765, 4.812, 14.089], [-4.498, 8.379, 13.964], [1.122, 7.584, 13.977], [-4.152, 11.176, 14.112], [-4.897, 5.61, 14.172], [-2.506, 2.346, 14.173], [0.337, 1.977, 14.082], [-5.34, 2.771, 14.08], [-2.079, 5.193, 14.075], [-6.108, 7.204, 16.105], [-0.481, 6.397, 16.073], [-2.908, 9.582, 16.076], [-1.295, 0.756, 16.108], [-3.7, 3.977, 16.122], [-3.292, 6.808, 16.089], [2.32, 5.983, 16.093], [-0.094, 9.174, 16.087], [-6.515, 4.368, 16.118], [-0.884, 3.59, 16.105], [-4.904, 5.587, 18.114], [0.711, 4.787, 18.114], [-1.69, 7.992, 18.104], [-4.104, 11.196, 18.114], [-2.494, 2.366, 18.119], [-4.508, 8.403, 18.122], [1.119, 7.588, 18.12], [-5.301, 2.759, 18.122], [0.304, 1.972, 18.127], [-2.089, 5.19, 18.12], [-6.124, 7.201, 20.117], [-0.481, 6.389, 20.128], [-2.899, 9.594, 20.119], [-1.304, 0.765, 20.141], [-3.685, 3.967, 20.124], [-3.292, 6.793, 20.106], [2.315, 5.997, 20.137], [-0.077, 9.186, 20.141], [-6.513, 4.373, 20.106], [-0.894, 3.576, 20.144]]}, "structure_relaxed_in_r2scan": {"lattice_angstrom": [[4.014, 8.028, 0.0], [-8.028, 4.014, 0.0], [-0.828, 1.939, 36.056]], "species": ["Pt", "Zr", "Zr", "Zr", "Pt", "Pt", "Zr", "Pt", "Pt", "Zr", "Pt", "Pt", "Pt", "Pt", "Pt", "Pt", "Pt", "Pt", "Pt", "Pt", "Al", "Al", "Al", "Al", "Al", "Al", "As", "As", "As", "As", "As", "Al", "Al", "Al", "Al", "Al", "As", "As", "As", "As", "As", "Al", "Al", "Al", "Al", "Al", "As", "As", "As", "As", "As", "Al", "Al", "Al", "Al", "Al", "As", "As", "As", "As", "As", "Al", "Al", "Al", "Al", "Al", "As", "As", "As", "As", "As", "Al", "Al", "Al", "Al", "Al", "As", "As", "As", "As", "As", "Al", "Al", "Al", "Al", "Al", "As", "As", "As", "As", "As", "Al", "Al", "Al", "Al", "Al", "Al", "Al", "Pt", "Pt", "Pt", "Pt", "Pt", "Pt", "Pt", "Pt", "Pt", "Pt", "Pt", "Pt", "Zr", "Zr", "Pt", "Pt", "Pt", "Zr", "Zr", "Zr", "Pt", "Pt", "Pt", "Pt", "Pt", "Pt", "Pt", "Pt", "Pt", "Pt", "Pt", "Pt", "Pt", "Pt", "Pt", "Zr", "Zr", "Zr", "Zr", "Zr", "Pt", "Pt", "Pt", "Pt", "Pt", "Pt", "Pt", "Pt", "Pt", "Pt"], "cartesian_positions_angstrom": [[-4.07, 3.639, -14.012], [-0.475, 8.853, -13.864], [-6.883, 4.059, -13.846], [-1.251, 3.239, -13.831], [-0.843, 6.035, -13.961], [-3.301, 9.291, -13.96], [-3.674, 6.469, -13.851], [-6.491, 6.878, -13.931], [2.358, 8.426, -13.921], [1.932, 5.635, -13.748], [-1.641, 10.471, -11.95], [-2.09, 7.637, -11.958], [-2.483, 4.854, -11.935], [-2.923, 2.043, -11.955], [-5.202, 5.246, -11.952], [-0.014, 1.666, -11.872], [-4.482, 10.853, -11.771], [-4.882, 8.023, -11.758], [0.676, 7.231, -11.782], [0.348, 4.452, -11.768], [2.331, 8.685, -10.42], [-3.053, 9.281, -10.359], [-4.042, 3.587, -10.323], [-6.378, 6.393, -10.131], [-1.277, 6.074, -10.137], [1.925, 5.836, -10.034], [-5.959, 4.202, -8.689], [-2.035, 4.052, -8.68], [-2.033, 7.968, -8.539], [1.943, 4.02, -8.384], [2.029, 7.757, -8.293], [-4.001, 4.166, -7.158], [-7.902, 3.928, -7.115], [-0.05, 8.113, -7.071], [-3.993, 7.951, -7.067], [-0.12, 3.983, -7.087], [0.005, 10.142, -5.712], [-4.022, 6.026, -5.609], [-3.98, 9.985, -5.673], [0.003, 1.956, -5.7], [-0.041, 6.037, -5.693], [2.007, 6.021, -4.257], [-2.007, 2.007, -4.257], [-2.007, 6.021, -4.257], [-2.007, 10.034, -4.257], [-6.021, 6.021, -4.257], [2.007, 8.028, -2.838], [-2.007, 4.014, -2.838], [-2.007, 8.028, -2.838], [-6.021, 4.014, -2.838], [2.007, 4.014, -2.838], [-4.014, 8.028, -1.419], [4.014, 8.028, -1.419], [0.0, 4.014, -1.419], [0.0, 8.028, -1.419], [-4.014, 4.014, -1.419], [-4.014, 10.034, 0.0], [0.0, 2.007, 0.0], [0.0, 6.021, 0.0], [-4.014, 2.007, 0.0], [-4.014, 6.021, 0.0], [-2.007, 6.021, 1.419], [-2.007, 10.034, 1.419], [-6.021, 6.021, 1.419], [2.007, 6.021, 1.419], [-2.007, 2.007, 1.419], [-2.007, 8.028, 2.838], [-6.021, 4.014, 2.838], [2.007, 4.014, 2.838], [2.007, 8.028, 2.838], [-2.007, 4.014, 2.838], [0.0, 4.014, 4.257], [0.0, 8.028, 4.257], [-4.014, 4.014, 4.257], [-4.014, 8.028, 4.257], [0.0, 0.0, 4.257], [-0.068, 6.016, 5.699], [-3.958, 2.009, 5.712], [-4.066, 6.001, 5.696], [-3.94, 10.054, 5.658], [0.019, 2.006, 5.616], [2.026, 6.011, 6.976], [-6.099, 6.027, 7.114], [-1.898, 2.024, 7.09], [-1.932, 10.132, 7.146], [-2.102, 5.963, 7.163], [-2.331, 8.075, 8.379], [2.224, 7.948, 8.42], [1.954, 4.09, 8.475], [-1.807, 3.927, 8.588], [-6.052, 4.121, 8.634], [-4.356, 8.328, 10.186], [-3.945, 11.57, 10.261], [0.238, 4.432, 10.19], [1.118, 7.62, 10.482], [-4.928, 5.291, 10.536], [-2.528, 2.658, 10.559], [-1.643, 7.991, 10.606], [2.353, 5.954, 11.916], [-0.452, 6.288, 11.921], [-2.936, 9.662, 11.942], [-3.337, 6.756, 11.966], [-6.137, 7.181, 11.966], [-0.072, 9.254, 12.009], [-1.269, 0.806, 12.022], [-6.544, 4.4, 12.171], [-0.879, 3.545, 12.18], [-3.719, 3.987, 12.202], [-1.695, 7.979, 14.049], [0.762, 4.809, 14.107], [-4.498, 8.377, 13.986], [1.125, 7.587, 14.0], [-4.143, 11.185, 14.13], [-4.895, 5.607, 14.177], [-2.501, 2.35, 14.175], [0.34, 1.979, 14.075], [-5.334, 2.776, 14.068], [-2.086, 5.185, 14.066], [-6.105, 7.204, 16.113], [-0.48, 6.396, 16.089], [-2.903, 9.582, 16.092], [-1.295, 0.756, 16.111], [-3.701, 3.975, 16.123], [-3.29, 6.804, 16.103], [2.32, 5.982, 16.102], [-0.096, 9.175, 16.094], [-6.513, 4.37, 16.129], [-0.885, 3.589, 16.114], [-4.903, 5.589, 18.119], [0.715, 4.787, 18.12], [-1.69, 7.989, 18.113], [-4.104, 11.196, 18.118], [-2.498, 2.365, 18.117], [-4.506, 8.397, 18.133], [1.118, 7.588, 18.125], [-5.3, 2.765, 18.127], [0.307, 1.971, 18.129], [-2.09, 5.186, 18.125], [-6.119, 7.203, 20.122], [-0.48, 6.386, 20.126], [-2.896, 9.594, 20.119], [-1.302, 0.766, 20.131], [-3.688, 3.964, 20.124], [-3.295, 6.79, 20.112], [2.316, 5.998, 20.137], [-0.08, 9.181, 20.137], [-6.511, 4.375, 20.107], [-0.895, 3.577, 20.132]]}}], "notes_on_the_results": {"notes": ["the search could add or remove atoms at the chemical potentials given, as if from a reservoir, and the interface energy includes what that gained; had the two crystals been their only source, with pure elements left over, the same cells would give 1.67 J/m², or less if those elements reacted in turn"]}, "run_times": ["structure search with the learned potential PET-MAD, 3 runs (120 to 148 atoms): 449 to 851 s each on 16 vCPUs (AMD EPYC, Intel Xeon).", "r²SCAN relaxation in our DFT code, 2 runs (120 to 148 atoms): 96 to 150 s each on 16 vCPUs (AMD EPYC).", "r²SCAN single point in our DFT code (120 atoms): 735 s on 16 vCPUs (Intel Xeon).", "r²SCAN single point in our DFT code (148 atoms): 335 s on 16 vCPUs (AMD EPYC)."]}